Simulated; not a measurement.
{"formula": "Ca2Pt3InGe4", "space_group": "P-4m2", "property": "orbital make-up of the electronic states", "method": {"name": "r²SCAN, with Löwdin's projections of the states", "program": "our DFT code", "known_error": "In our tests on 61 crystals, our DFT code and VASP agreed within 0.05 eV on a centre and 1 point on a share nine times in ten, but another choice of orbitals often changes a share by 10 to 60% of itself, and typically moves a centre by 0.1 eV, or by 0.3 for an early metal's d and 0.7 for a metal's p."}, "notes": ["Our DFT code projects the states on free atoms' orbitals, made orthogonal by Löwdin's method, and our own script averages over energy, so counts and shares are approximate.", "A shell's centre is the mean energy of the middle 80% of its filled states, over all its element's atoms, and its marks are the means around their 10% and 90% points. Its count includes its share of the bonds, so a formally empty shell has one too.", "Energies are from the Fermi level, and states are counted down to −12 eV, or −17 for In 5s, In 5p, Ge 4s and Ge 4p. A shell may have gaps between its marks, so its centre is a mean and needn't be a level. Weight in a distant band can pull a mark far out, and the centre too.", "Densities of states are of both spins, and are converged to about 5%, except beside narrow peaks and in dips. Those at the Fermi level are averaged over about 0.1 eV, so beside a steep edge they take in its tail.", "The rest of the states lies in shells that aren't named, such as most elements' outer s, or in no orbital, as between the atoms. Most metals' empty p shells aren't projected on, so their neighbours' counts and shares take in part of that weight.", "The empty d shell of Ca is projected on for the shares, and not for the counts.", "The d shell of Ca is wide enough to take in part of the neighbours' states, so its weight at the Fermi level can be too high.", "These states are calculated without spin–orbit coupling, which would split In 5p and Pt 5d."], "structure": {"cell": {"a": 4.28, "c": 10.721}, "sites": [["Ca", "2g", 0, 0.5, 0.2581], ["Pt", "1a", 0, 0, 0], ["Pt", "2g", 0, 0.5, 0.6205], ["In", "1b", 0.5, 0.5, 0], ["Ge", "1c", 0.5, 0.5, 0.5], ["Ge", "1d", 0, 0, 0.5], ["Ge", "2g", 0, 0.5, 0.8482]], "relaxed_in": "r²SCAN", "starting_structure": "a calculated one from the Alexandria database"}, "values": {"filled_shells": {"Pt 5d": {"electrons_per_atom": 9.1, "centre_eV": -3.79, "lower_mark_eV": -5.8, "upper_mark_eV": -1.7}, "In 5s": {"electrons_per_atom": 1.0, "centre_eV": -6.72, "lower_mark_eV": -10.7, "upper_mark_eV": -1.8}, "In 5p": {"electrons_per_atom": 2.2, "centre_eV": -4.5, "lower_mark_eV": -9.7, "upper_mark_eV": -0.9}, "Ge 4s": {"electrons_per_atom": 1.5, "centre_eV": -9.01, "lower_mark_eV": -11.3, "upper_mark_eV": -2.6}, "Ge 4p": {"electrons_per_atom": 3.1, "centre_eV": -3.62, "lower_mark_eV": -7.0, "upper_mark_eV": -0.6}}, "states_at_the_fermi_level_per_eV_per_atom": 0.38, "mean_states_per_eV_per_atom_in_ranges_from_the_fermi_level": {"−1.5 to 0 eV": 0.46, "−0.3 to 0 eV": 0.4, "0 to 0.3 eV": 0.36, "0 to 1.5 eV": 0.27}, "shares_at_the_fermi_level_percent": {"Ge 4p": 42, "Pt 5d": 23, "Ca 3d": 14, "Ge 4s": 7, "In 5p": 4, "In 5s": 1, "the rest": 9}, "states_at_the_fermi_level_per_eV_per_atom_of_its_element": {"Ca 3d": 0.27, "Pt 5d": 0.29, "In 5s": 0.032, "In 5p": 0.16, "Ge 4s": 0.065, "Ge 4p": 0.4}}, "ground_state": {"method": "r²SCAN", "program": "our DFT code", "energy_above_hull_meV_per_atom": 64, "magnetic_order": "none"}, "notes_on_the_results": {"notes": ["Within 1.5 eV of the Fermi level the density of states, per eV and atom and averaged over about 0.1 eV, is highest (0.51) at −1.10 eV. Within 1.5 eV of the Fermi level it is lowest (0.20) at +0.75 eV."]}, "run_times": {"this_property": ["Our DFT code, r²SCAN single point with density of states, 2 runs (10 atoms, 256 k-points, 1,350-point k-mesh for the density of states): 25 s each on 16 vCPUs (AMD EPYC).", "Of these, the runs added for the analysis of the shells (methods run: r²SCAN) used 6.7 vCPU-minutes.", "Of these, the runs added for the analysis of the Fermi level (methods run: r²SCAN) used 6.7 vCPU-minutes.", "A calculation may also rest on runs that weren't added for it."]}}